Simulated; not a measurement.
{"reaction": "[TiF₅(H₂O)]⁻ + F⁻ ⇌ [TiF₆]²⁻ + H₂O", "what": "Binding of F⁻, to give Ti(IV) with 6 × fluoride, at a net charge of −2", "ligand": {"name": "fluoride", "as_a_neutral_molecule": "HF", "SMILES_without_its_movable_protons,_and_with_its_donors_numbered": "[F-:1]"}, "about": "An equilibrium in water at 25 °C and infinite dilution, of the sort that decides what wet etches, cleans and polishes dissolve and keep in solution. A complex here has one central atom, and is given in its lowest form found, with whatever number of bound waters that has. Ions and ligands are crossed to fill series, so many of these species would really precipitate, polymerise or react further, or form too slowly to be seen, and none of that is considered.", "series": ["Binding of F⁻, to give M(IV) with 6 × fluoride, at a net charge of −2", "Binding of L, with a charge of −1, to give Ti(IV) with 6 × L, at a net charge of −2", "Binding of F⁻, to give Ti(IV) with n × fluoride, at a net charge of +4 − n"], "method": {"solvent": "There are two models of the water, both inside a continuum. The fuller one gives each solute 12 explicit outer waters, beyond any that are bound to its centre. The other has no outer waters. The continuum has no hydrogen bonds, and hydrates small or highly charged ions too weakly, so without outer waters a reaction that neutralises charge is often too favourable by many powers of ten.", "structures": "The learned potential OrbMol-v2, with a cheap continuum and corrections from DFT, searched the number of bound waters, the donors, the protons' places, the shape and the conformation. The lowest forms were then relaxed in B3LYP-D4 by PySCF, in C-PCM water with SMD's radii, with def2-SVP on H to F, def2-TZVP on heavier atoms (less the main groups' f functions), and diffuse functions on N, chalcogens and halogens. They were ranked by their free energy in ωB97M-V, the main method, less 8 kJ/mol for each bound water, which is our estimate of its gain from outer waters. The lowest was given outer waters, as were any close second and any likely form with one or two more bound waters, which may last only among outer ones. The lowest of those was then taken, by that method and the potential's vibrations, or by DFT's own where those were in doubt. It's used in every method. The model with no outer waters uses the form from which that cluster was begun, which needn't be its own lowest. Except under its clusters, a species is described below as it is with no outer waters.", "outer_waters": "The learned potential searched about 250 arrangements of the outer waters on that form, and B3LYP-D4 relaxed the whole of the likeliest cluster in which the solute keeps its protons and ligands. Its vibrations are from one-sided differences of DFT's forces, less the potential's estimate of their anharmonic error. A solute X has the chemical potential of X(H₂O)₁₂, less that of (H₂O)₁₂ at a twelfth of the liquid's concentration. One minimum so stands for the liquid's many arrangements. Bound waters may come off as it relaxes, which leaves more than 12 outer ones, and those further ones are subtracted at water's own chemical potential. The solute's conformation isn't searched again among the waters, so it may keep an inner hydrogen bond that they would really open. A free ligand, or an ion with only water's ligands, usually has the mean of two or three independent searches. Any CCSD(T) value with outer waters is ωB97M-V's, plus what CCSD(T) changes in the reaction without them, in which each proton is for this counted as H₃O⁺ less H₂O. There is none if a species has another form among the waters.", "free_energies": "All methods share the terms for nuclear motion: a rigid rotor with B3LYP-D4's unscaled harmonic vibrations, from differences of its forces, with Grimme's free-rotor entropy for modes under about 100 cm⁻¹. Small imaginary wavenumbers, which waters' nearly free turns often give, count as real. The terms include the spin's multiplicity and the symmetry number, which for a complex and its clusters is that of its donors on the nearest ideal polyhedron, halved if it's chiral and its ligand isn't. A linear complex has the whole molecule's, if that is larger. Other forms, conformers and orbital degeneracy aren't counted. Solutes are at 1 mol/L, and water is the pure liquid.", "stand_ins": "So it searched again, with a closed-shell element standing in for the centre, for the forms and outer waters of [TiF₅(H₂O)]⁻, and for the forms and outer waters of [TiF₆]²⁻. DFT relaxed both results with the real element, and the second was taken if it was clearly lower or a new form.", "energies": "Final energies are single points by PySCF, in the def2-TZVPD basis with density fitting, in SMD's continuum of water at 25 °C, with SMD18's radii for Br and I and at least 2 Å for each metal. Elements past Kr have def2's scalar-relativistic core potentials, and there is no other relativity, no spin–orbit coupling and no counterpoise correction. The second continuum is C-PCM, with 1.2 times the van der Waals radii (1.32 Å for H, and at least 2.4 Å for metals) and no surface tensions. The values in a vacuum are on the same structures. There most ions with two or more negative charges don't bind their last electrons, which only the basis holds in. CCSD(T) is a composite estimate of its basis limit in a vacuum, with ωB97M-V's solvation energy added: Hartree–Fock in quadruple zeta, MP2's correlation extrapolated from triple and quadruple zeta (both by PySCF), and Psi4's DLPNO-CCSD(T) less its local MP2 in triple zeta, with its normal cut-offs, but for a tight one on pairs and looser ones on triples. The bases are jun-cc-pV(n+d)Z for H, B to F and Al to Cl, cc-pwCVnZ for the d block, and aug-cc-pwCVnZ less its highest diffuse shell for the heavier p block, with core potentials from Cu on. The d block's outer cores and the heavier p block's d shells are correlated, and other cores are frozen. On 14 small reactions of ours, the local approximation was 0.014 eV (0.6% of their mean size) from canonical CCSD(T) on average, and at most 0.04 eV (3%), and bound every complex a little too weakly. The local approximation can err more for a metal's oxo ions than for other species. On seven such reactions it was within 0.04 eV of canonical CCSD(T) for four, and off by 1.0, 2.2 and 2.3 powers of ten for the rest, the last being for HMnO₄'s pKa with no outer waters, which it puts at −2.0 against the canonical −4.3 (about 50% off).", "water": "With outer waters, a water molecule's chemical potential is the step from (H₂O)₁₂ to (H₂O)₁₃, by the means of about 16 searches of each. Without them, it's that of one molecule in the continuum, at 55.34 mol/L.", "properties": "Charges, spins and Wiberg's bond orders are of ωB97M-V's orbitals in SMD, in intrinsic atomic orbitals that are built on the free atoms' Hartree–Fock orbitals. The frontier levels are that calculation's too, where the lowest empty one is often a diffuse state, and the dipole is about the centre of mass.", "tests": "Of 464 species that were searched again with twice the starts, 13 came out over 14 kJ/mol lower with outer waters, which is 2.5 powers of ten in a constant, and 13 as much higher. The largest fall was 25 kJ/mol. Of 925 searches of outer waters on ions that had several, 1 ended over 25 kJ/mol above their middle one, or the lower of two. Such a stray is left out, but wouldn't be noticed in a complex with a ligand, which nearly always has only one. In 189 reactions with no outer waters, ωB97M-V/def2-QZVPPD was 2.9 kJ/mol from the main method on average (4.2% of their free energies' mean size). In 189 reactions with no outer waters, ωB97M-V by Psi4 was 0.9 kJ/mol from the main method on average (1.3% of their free energies' mean size).", "runs": "The runs below include those on rival forms, whose warnings needn't apply to the forms that are used."}, "results": [{"model": "with 12 outer waters", "equation": "[TiF₅(H₂O)]⁻ + F⁻ ⇌ [TiF₆]²⁻ + H₂O", "known_error": "Against 553 binding constants that were measured, or follow from measured constants, ωB97M-V's values with 12 outer waters were 2.5 powers of ten off on average (50% of their mean size), with a mean error of +1.8. The other methods' average misses were: PBE0-D3(BJ) 3.3, r²SCAN-D4 2.9, CCSD(T) 2.5 (on 131). Between like-charged cases that differ only in the ion or the ligand, the 2741 changes were off by 67% of their measured mean size, and 92% of the 1754 of a power of ten or more had the right sign. Within one oxidation state, the 2708 changes were off by 67% of their measured mean size, and 92% of the 1736 of a power of ten or more had the right sign. The check of ωB97M-V, whose marks were 2 powers of ten, 50% and 85%, was missed. For the 270 with a ligand that we class, like this one, as binding by one donor, the mean error was +0.3, with a standard deviation of 1.9. For the 12 with this case's charges, the mean error was −0.8, with a standard deviation of 2.0. For the 44 with this ligand, the mean error was +0.1, with a standard deviation of 1.5. Too few have this ion to give an error for those.", "scatter": "Independent searches of one solute's outer waters scatter by about 6 kJ/mol, which here is a standard deviation of about 1.5 in the value.", "log₁₀ K of binding": {"ωB97M-V": 2.2, "PBE0-D3(BJ)": 1.3, "r²SCAN-D4": 0.9, "CCSD(T)": 3.3}, "agreement": "The 4 methods agree in sign, and span 2.4, or 109% of ωB97M-V's value. They share the structures and the model of the water, whose errors aren't in that spread."}, {"model": "with no outer waters", "equation": "[TiF₅(H₂O)]⁻ + F⁻ ⇌ [TiF₆]²⁻ + H₂O", "known_error": "Against 553 binding constants that were measured, or follow from measured constants, ωB97M-V's values with no outer waters were 9.3 powers of ten off on average (185% of their mean size), with a mean error of +9.3. The other methods' average misses were: PBE0-D3(BJ) 10.0, r²SCAN-D4 10.1, LC-ωPBE-D3(BJ) 10.4, CCSD(T) 9.1 (on 188). Between like-charged cases that differ only in the ion or the ligand, the 2741 changes were off by 121% of their measured mean size, and 93% of the 1754 of a power of ten or more had the right sign. Within one oxidation state, the 2708 changes were off by 120% of their measured mean size, and 93% of the 1736 of a power of ten or more had the right sign. The check of ωB97M-V, whose marks were 2 powers of ten, 50% and 85%, was missed. For the 270 with a ligand that we class, like this one, as binding by one donor, the mean error was +6.9, with a standard deviation of 5.1. For the 12 with this case's charges, the mean error was +3.5, with a standard deviation of 5.4. For the 44 with this ligand, the mean error was +14.4, with a standard deviation of 3.7. Too few have this ion to give an error for those.", "log₁₀ K of binding": {"ωB97M-V": 15.0, "PBE0-D3(BJ)": 14.9, "r²SCAN-D4": 15.7, "LC-ωPBE-D3(BJ)": 14.3, "CCSD(T)": 16.2}, "agreement": "The 5 methods agree in sign, and span 1.9, or 13% of ωB97M-V's value. They share the structures and the model of the water, whose errors aren't in that spread.", "in_another_continuum": {"ωB97M-V in C-PCM": 14.8}}], "free_energy's_parts_kJ_per_mol": {"ωB97M-V energy in a vacuum": 155.3, "ωB97M-V SMD solvation": -243.8, "B3LYP-D4 nuclear motion, with spin and symmetry": 2.7, "total with no outer waters": -85.9, "ωB97M-V change to the model with outer waters": 73.4, "total with 12 outer waters": -12.4}, "species": [{"species": "[TiF₅(H₂O)]⁻", "spin": "singlet", "coordination_number": 6, "shape": "octahedral", "opposite_each_other": ["F and F", "F and F", "F and H₂O"], "bonds_to_the_centre": [{"donor": "F", "B3LYP-D4_lengths_Å": [1.814, 1.852, 1.852, 1.859, 1.86], "ωB97M-V_bond_orders": [0.78, 0.68, 0.68, 0.67, 0.67]}, {"donor": "H₂O", "B3LYP-D4_lengths_Å": [2.244], "ωB97M-V_bond_orders": [0.25]}], "ωB97M-V_charges_e": {"Ti": 1.66, "F, on average": -0.56, "H₂O": 0.15}, "most_positive_proton": {"on": "O", "ωB97M-V_charge_e": 0.434, "B3LYP-D4_bond_length_Å": 0.971}, "ωB97M-V_levels_eV": {"highest filled": -12.261, "lowest empty": 0.364}, "ωB97M-V_dipole_D": 6.73, "ωB97M-V_SMD_solvation_energy_kJ_per_mol": -274.8, "CCSD_T1_diagnostic": 0.0216, "B3LYP-D4_zero_point_energy_kJ_per_mol": 90.8, "symmetry_number": 4, "searched": {"relaxations by the learned potential": 704, "constitutions ranked by DFT": 16, "forms that DFT began to relax": 17}, "other_forms": [{"form": "[TiF₅]⁻", "spin": "singlet", "shape": "trigonal bipyramidal", "donors": {"F": 5}, "free_energy_above_it_with_no_outer_waters_kJ_per_mol": {"ωB97M-V": 12.3, "PBE0-D3(BJ)": 5.0, "r²SCAN-D4": 12.2, "LC-ωPBE-D3(BJ)": 5.4}}], "its_clusters_with_outer_waters": [{"hydrogen_bonds_given_to_the_outer_waters": 2, "hydrogen_bonds_taken_from_them": 6, "ωB97M-V_charge_on_them_e": -0.03, "B3LYP-D4_bonds_to_the_centre_Å": {"F": [1.836, 1.84, 1.865, 1.865, 1.893], "H₂O": [2.112]}, "ωB97M-V_chemical_potential_less_that_with_no_outer_waters_kJ_per_mol": -6.8}]}, {"species": "F⁻", "spin": "singlet", "ωB97M-V_most_negative_donor's_charge_e": -1.0, "ωB97M-V_levels_eV": {"highest filled": -10.196, "lowest empty": 3.901}, "ωB97M-V_dipole_D": 0.0, "ωB97M-V_SMD_solvation_energy_kJ_per_mol": -358.7, "CCSD_T1_diagnostic": 0.0207, "B3LYP-D4_zero_point_energy_kJ_per_mol": 0.0, "symmetry_number": 1, "its_clusters_with_outer_waters": [{"hydrogen_bonds_given_to_the_outer_waters": 0, "hydrogen_bonds_taken_from_them": 5, "ωB97M-V_charge_on_them_e": -0.36, "ωB97M-V_chemical_potential_less_that_with_no_outer_waters_kJ_per_mol": -73.5}, {"hydrogen_bonds_given_to_the_outer_waters": 0, "hydrogen_bonds_taken_from_them": 4, "ωB97M-V_charge_on_them_e": -0.35, "ωB97M-V_chemical_potential_less_that_with_no_outer_waters_kJ_per_mol": -68.4}, {"hydrogen_bonds_given_to_the_outer_waters": 0, "hydrogen_bonds_taken_from_them": 4, "ωB97M-V_charge_on_them_e": -0.33, "ωB97M-V_chemical_potential_less_that_with_no_outer_waters_kJ_per_mol": -70.5}]}, {"species": "[TiF₆]²⁻", "spin": "singlet", "coordination_number": 6, "shape": "octahedral", "bonds_to_the_centre": [{"donor": "F", "B3LYP-D4_lengths_Å": [1.883, 1.883, 1.884, 1.884, 1.884, 1.884], "ωB97M-V_bond_orders": [0.62, 0.62, 0.62, 0.62, 0.62, 0.62]}], "ωB97M-V_charges_e": {"Ti": 1.66, "F, on average": -0.61}, "ωB97M-V_levels_eV": {"highest filled": -11.841, "lowest empty": 0.884}, "ωB97M-V_dipole_D": 0.01, "ωB97M-V_SMD_solvation_energy_kJ_per_mol": -846.5, "CCSD_T1_diagnostic": 0.0212, "B3LYP-D4_zero_point_energy_kJ_per_mol": 29.7, "B3LYP-D4_symmetric_stretch_of_the_bonds_to_the_centre_cm⁻¹": 573, "symmetry_number": 24, "searched": {"relaxations by the learned potential": 704, "constitutions ranked by DFT": 7, "forms that DFT began to relax": 4}, "B3LYP-D4_harmonic_wavenumbers_cm⁻¹": "131 137 143 261 261 264 265 265 268 436 436 511 512 512 573", "B3LYP-D4_atoms_Å": "Ti 0.000 0.000 0.000; F -0.788 1.348 1.054; F -1.596 -0.996 0.086; F 0.787 -1.349 -1.055; F 0.622 -0.858 1.558; F -0.620 0.856 -1.559; F 1.596 0.997 -0.083", "its_clusters_with_outer_waters": [{"hydrogen_bonds_given_to_the_outer_waters": 0, "hydrogen_bonds_taken_from_them": 8, "ωB97M-V_charge_on_them_e": -0.37, "B3LYP-D4_bonds_to_the_centre_Å": {"F": [1.859, 1.866, 1.872, 1.875, 1.907, 1.908]}, "ωB97M-V_chemical_potential_less_that_with_no_outer_waters_kJ_per_mol": -13.2}], "the_first_cluster's_B3LYP-D4_atoms_Å": "Ti 0.000 0.000 0.000; F -0.471 1.696 0.597; F -1.491 -0.085 -1.118; F 0.536 -1.729 -0.599; F -0.970 -0.815 1.382; F 1.028 0.744 -1.376; F 1.536 0.015 1.133; O -2.740 -2.280 -2.230; H -2.475 -3.030 -1.643; H -2.317 -1.491 -1.835; O -1.961 -4.425 -0.698; H -1.120 -4.725 -1.077; H -1.722 -4.115 0.211; O -1.236 -2.868 -4.417; H -1.575 -3.697 -4.787; H -1.847 -2.653 -3.662; O -1.137 -3.556 1.789; H -0.208 -3.802 1.574; H -1.139 -2.581 1.708; O 1.034 -3.110 -2.889; H 0.769 -2.622 -2.082; H 0.237 -3.077 -3.475; O 1.432 -3.915 0.750; H 1.470 -4.607 0.049; H 1.192 -3.105 0.253; O 1.453 -5.488 -1.552; H 1.265 -4.703 -2.125; H 0.717 -6.098 -1.705; O 4.008 0.441 0.063; H 3.140 0.251 0.478; H 4.646 0.404 0.792; O 2.444 -2.107 2.723; H 2.232 -2.867 2.148; H 2.118 -1.340 2.214; O 2.390 -0.617 -3.406; H 1.999 -1.512 -3.340; H 1.939 -0.115 -2.700; O 3.639 3.004 -0.865; H 3.503 2.930 -1.821; H 3.807 2.078 -0.560; O 1.311 3.875 0.424; H 0.706 3.111 0.470; H 2.109 3.539 -0.045"}], "run_times": ["a search by a learned potential (OrbMol-v2, with a cheap continuum), with single points by B3LYP-D4 in C-PCM water in PySCF, 3 runs (3 to 10 atoms): 18 to 67 s each on 8 vCPUs (AMD EPYC).", "relaxation of the likeliest forms by B3LYP-D4 in C-PCM water, in PySCF, 5 runs (3 to 9 atoms): 17 to 378 s each on 4 vCPUs (AMD EPYC).", "a search by a learned potential (OrbMol-v2, with a cheap continuum), with single points and forces by B3LYP-D4 in C-PCM water in PySCF, 2 runs (10 to 12 atoms): 106 to 109 s each on 8 vCPUs (AMD EPYC, Intel Xeon).", "a search by a learned potential (OrbMol-v2, with a cheap continuum and a closed-shell stand-in for the centre), with single points by B3LYP-D4 in C-PCM water in PySCF, 2 runs (9 to 10 atoms): 66 to 87 s each on 8 vCPUs (AMD EPYC).", "a search by a learned potential (OrbMol-v2, with a cheap continuum and a closed-shell stand-in for the centre), with single points and forces by B3LYP-D4 in C-PCM water in PySCF, 2 runs (10 to 12 atoms): 94 to 101 s each on 8 vCPUs (AMD EPYC).", "vibrations by B3LYP-D4 in C-PCM water, in PySCF, 4 runs (3 to 9 atoms): 5 to 183 s each on 4 vCPUs (AMD EPYC).", "def2-TZVPD single points in PySCF, in four functionals in SMD water, and in ωB97M-V also in C-PCM and a vacuum, 8 runs (1 to 9 atoms): 8 to 225 s each on 4 vCPUs (AMD EPYC).", "a search for forms with more bound waters by a learned potential (OrbMol-v2, with a cheap continuum), with single points by B3LYP-D4 in C-PCM water in PySCF, 2 runs (10 to 12 atoms): 27 to 28 s each on 8 vCPUs (AMD EPYC).", "a search of outer waters by a learned potential (OrbMol-v2, with a cheap continuum), 5 runs (37 to 45 atoms): 409 to 774 s each on 32 vCPUs (AMD EPYC).", "relaxation with outer waters by B3LYP-D4 in C-PCM water, in PySCF, 7 runs (37 to 45 atoms): 219 to 2,648 s each on 16 vCPUs (AMD EPYC).", "a search of outer waters by a learned potential (OrbMol-v2, with a cheap continuum), with a closed-shell stand-in for the centre, 2 runs (43 to 45 atoms): 940 to 1,112 s each on 32 vCPUs (AMD EPYC).", "vibrations with outer waters by B3LYP-D4 in C-PCM water, in PySCF, 6 runs (37 to 45 atoms): 590 to 2,685 s each on 32 vCPUs (AMD EPYC, Intel Xeon).", "def2-TZVPD single points in PySCF, in three functionals in SMD water, 2 runs (43 to 45 atoms): 476 to 936 s each on 16 vCPUs (AMD EPYC).", "single point by B3LYP-D4 in C-PCM water, in PySCF (1 atoms): 10 s on 4 vCPUs (AMD EPYC).", "def2-TZVPD single points in PySCF, in three functionals in SMD water, 3 runs (37 atoms): 510 to 528 s each on 8 vCPUs (AMD EPYC)."]}